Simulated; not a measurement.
{"formula": "Ca3Mg2Ag4", "space_group": "C2/m", "property": "orbital make-up of the electronic states", "method": {"name": "r²SCAN, with Löwdin's projections of the states", "program": "our DFT code", "known_error": "In our tests on 61 crystals, our DFT code and VASP agreed within 0.05 eV on a centre and 1 point on a share nine times in ten, but another choice of orbitals often changes a share by 10 to 60% of itself, and typically moves a centre by 0.1 eV, or by 0.3 for an early metal's d and 0.7 for a metal's p."}, "notes": ["Our DFT code projects the states on free atoms' orbitals, made orthogonal by Löwdin's method, and our own script averages over energy, so counts and shares are approximate.", "A shell's centre is the mean energy of the middle 80% of its filled states, over all its element's atoms, and its marks are the means around their 10% and 90% points. Its count includes its share of the bonds, so a formally empty shell has one too.", "Energies are from the Fermi level, and states are counted down to −12 eV. A shell may have gaps between its marks, so its centre is a mean and needn't be a level. Weight in a distant band can pull a mark far out, and the centre too.", "Densities of states are of both spins, and are converged to about 5%, except beside narrow peaks and in dips. Those at the Fermi level are averaged over about 0.1 eV, so beside a steep edge they take in its tail.", "The empty d shell of Ca is projected on for the shares, and not for the counts.", "The d shell of Ca is wide enough to take in part of the neighbours' states, so its weight at the Fermi level can be too high."], "caution": "Some of these results are doubtful; see the notes after them.", "structure": {"cell": {"a": 10.74, "b": 4.584, "c": 9.203, "beta": 96.74}, "sites": [["Ca", "2a", 0, 0, 0], ["Ca", "4i", 0.3738, 0, 0.6134], ["Mg", "4i", 0.3203, 0, 0.2206], ["Ag", "4i", 0.0835, 0, 0.6315], ["Ag", "4i", 0.2765, 0, 0.9153]], "relaxed_in": "r²SCAN", "starting_structure": "a calculated one from the Alexandria database"}, "values": {"filled_shells": {"Ag 4d": {"electrons_per_atom": 9.9, "centre_eV": -5.18, "lower_mark_eV": -5.9, "upper_mark_eV": -4.6}}, "states_at_the_fermi_level_per_eV_per_atom": 0.51, "mean_states_per_eV_per_atom_in_ranges_from_the_fermi_level": {"−1.5 to 0 eV": 0.39, "−0.3 to 0 eV": 0.48, "0 to 0.3 eV": 0.51, "0 to 1.5 eV": 0.59}, "shares_at_the_fermi_level_percent": {"Ca 3d": 34, "Ag 4d": 2, "the rest": 63}, "states_at_the_fermi_level_per_eV_per_atom_of_its_element": {"Ca 3d": 0.53, "Ag 4d": 0.028}}, "ground_state": {"method": "r²SCAN", "program": "our DFT code", "energy_above_hull_meV_per_atom": 28, "magnetic_order": "none"}, "notes_on_the_results": {"notes": ["Within 1.5 eV of the Fermi level the density of states, per eV and atom and averaged over about 0.1 eV, is highest (0.71) at +1.25 eV. Within 1.5 eV of the Fermi level it is lowest (0.33) at the lower end of that range.", "The rest of the states lies in shells that aren't named, such as most elements' outer s, or in no orbital, as between the atoms. At the Fermi level it is so large that the named shells are a poor description. Most metals' empty p shells aren't projected on, so their neighbours' counts and shares take in part of that weight."]}, "run_times": {"this_property": ["Our DFT code, r²SCAN single point with density of states, 2 runs (9 atoms, 324 k-points, 2,048-point k-mesh for the density of states): 47 to 49 s each on 16 vCPUs (AMD EPYC).", "Of these, the runs added for the analysis of the shells (methods run: r²SCAN) used 13 vCPU-minutes.", "Of these, the runs added for the analysis of the Fermi level (methods run: r²SCAN) used 13 vCPU-minutes.", "A calculation may also rest on runs that weren't added for it."]}}